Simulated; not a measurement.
{"formula": "NbReSi", "space_group": "P-62m", "property": "core-level shift in X-ray photoemission", "of": {"line": "Re 4f", "reference": "rhenium, in space group 194"}, "method": {"name": "r²SCAN without spin–orbit coupling, with a core electron lifted to the Fermi level on one atom in a supercell of 81 atoms, and the valence electrons relaxed (ΔSCF). Our own script subtracts the reference crystal's result", "program": "VASP 6.6.1", "known_error": "In our tests on 43 lines of metals it missed the measured shifts by 0.3 eV on average, and Pd's and Pt's in intermetallics were about 0.6 too high."}, "notes": ["A positive shift is a higher binding energy than the reference's. The initial-state part is from the level's depth in the ground state, and the screening part is positive where the hole is screened less well than in the reference. Satellites, vibrations and surfaces are left out.", "The level's depth is from the crystal's own cell, and the screening part from two runs of the supercell with the same settings, with the hole and without. There the hole's atom is a species of its own, and the others may have softer PAW files.", "The reference was calculated at its measured structure.", "The remaining notes are on the crystal's structure and ground state.", "A real form can lie above another if it is made at high pressure or temperature. DFT can also misrank two forms, as r²SCAN puts rutile above anatase, and hcp Co above bcc."], "caution": "The crystal's structure or ground state is in some doubt; see the notes after the results.", "values": {"binding_energy_from_the_fermi_level_eV": 40.99, "binding_energy_shift_eV": 0.53, "initial_state_part_eV": 0.55, "screening_part_eV": -0.01, "counted_from": "the Fermi level", "reference_counted_from": "the Fermi level"}, "structure": {"cell": {"a": 6.826, "c": 3.312}, "sites": [["Nb", "3f", 0.4024, 0, 0], ["Re", "3g", 0.7426, 0, 0.5], ["Si", "1a", 0, 0, 0], ["Si", "2d", "1/3", "2/3", 0.5]], "relaxed_in": "r²SCAN", "starting_structure": "a calculated one from the Materials Project"}, "ground_state": {"method": "r²SCAN", "program": "our DFT code", "energy_above_hull_meV_per_atom": 9, "magnetic_order": "none"}, "notes_on_the_results": {"notes": ["The remaining notes are on the crystal's structure and ground state.", "The crystal lies 9 meV per atom above another structure of this formula, one from the Materials Project in space group Ima2."]}, "run_times": {"this_property": ["VASP, r²SCAN ground state with its core levels, 2 runs: 41 s (2 atoms, 8,640 k-points) and 88 s (9 atoms, 960 k-points) on 16 vCPUs (AMD EPYC).", "VASP, r²SCAN ΔSCF core-level binding energy from a ground state and a core-hole run, 2 runs: 7.4 min (36 atoms, 4×4×4 k-mesh) and 51 min (81 atoms, 36 k-points) on 16 vCPUs (AMD EPYC).", "Together these used 16 vCPU-hours.", "Its runs, timed or not, include those on its reference."]}}